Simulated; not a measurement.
{"formula": "AuSc3O6", "space_group": "P-1", "property": "surface energy and band edges", "of": {"face": "(1 1 0)", "termination": "O, with O at 0.13 Å and O at 0.44 Å beneath it as cut"}, "method": {"name": "r²SCAN on a slab, with HSE06 for the band edges that are marked so", "program": "dft", "known_error": "In our tests on ten faces, ionisation energies were on average 0.4 eV off in HSE06 and 0.8 in r²SCAN, and up to 1.1 and 1.7 too low (MgO), and seven faces' affinities 0.3 and 0.4 eV off on average, and up to 0.9 and 1.2; the surface energy is untested."}, "notes": ["The cut breaks 14.4 Sc–O (2.13 to 2.20 Å) bonds per nm², for the two new faces together.", "The slab is bare and stoichiometric. A learned potential (PET-OMat) chose its cut and starting positions, from which r²SCAN relaxed it, with its middle held. A reconstruction may have been missed.", "The values leave out spin–orbit coupling.", "The remaining notes are on the crystal's structure and ground state.", "In our tests on compounds of Rh, Ir, Pd, Pt or Au with oxygen or a halogen, the gap in r²SCAN was typically 30 to 50% narrower than HSE06's, which may itself be too wide."], "structure": {"cell": {"a": 3.272, "b": 5.285, "c": 6.785, "alpha": 88.46, "beta": 77.81, "gamma": 89}, "sites": [["Au", "1a", 0, 0, 0], ["Sc", "1b", 0, 0, 0.5], ["Sc", "2i", 0.386, 0.5292, 0.758], ["O", "2i", 0.1228, 0.1981, 0.2253], ["O", "2i", 0.1732, 0.6672, 0.1032], ["O", "2i", 0.4717, 0.2552, 0.5413]], "relaxed_in": "r²SCAN", "starting_structure": "a calculated one, made by putting other elements into a structure from the Materials Project or the Crystallography Open Database and relaxing it with the learned potential PET-OMat", "slab": {"atoms": 60, "thickness_A": 16.5, "surface_cell": {"a": 6.17, "b": 6.78, "gamma": 95.1}}}, "values": {"surface_energy_J_per_m2": 0.85, "ionisation_energy_eV": 6.65, "electron_affinity_eV": 4.43, "ionisation_energy_hse06_eV": 7.45, "electron_affinity_hse06_eV": 3.96, "gap_at_face_eV": 2.21, "tensile_surface_stress_averaged_over_directions_N_per_m": 2.2, "outer_atoms_move_out_from_slab_middle_A": {"O": 0.05}}, "ground_state": {"method": "r²SCAN", "program": "dft", "energy_above_hull_meV_per_atom": 20, "magnetic_order": "none"}, "run_times": {"this_property": ["The learned potential PET-OMat, first guess at the structure, which DFT may not use (10 atoms): 10 s on 4 vCPUs (Intel Xeon).", "The learned potential PET-OMat, screening and relaxations of candidate slabs, 3 runs (at most 128 atoms): from 60 s (1 face) to 4.1 min (15 faces) on 16 vCPUs (AMD EPYC), summing to 6.5 min.", "r²SCAN relaxation in a fixed cell, 6 runs (cell with vacuum): from 30 s (40 atoms, 9 k-points, 6 steps) to 53 s (60 atoms, 9 k-points, 6 steps) on 16 vCPUs (Intel Xeon), summing to 3.8 min.", "r²SCAN single point, 6 runs (12 k-points, cell with vacuum): from 23 s (40 atoms) to 56 s (60 atoms) on 16 vCPUs (Intel Xeon), summing to 3.4 min.", "r²SCAN single point, 6 runs: from 12 s (10 atoms, 108 k-points) to 43 s (40 atoms, 4 k-points, cell with vacuum) on 4 vCPUs (Intel Xeon), summing to 2.7 min.", "r²SCAN single point with band energies, 3 runs (60 atoms, 12 k-points, cell with vacuum): from 26 s to 62 s (both of those: bands at 20 k-points) on 16 vCPUs, summing to 2.4 min.", "r²SCAN single point with band energies, 2 runs (10 atoms, bands at 1 k-point): 11 s (72 k-points) and 12 s (84 k-points) on 4 vCPUs (Intel Xeon).", "HSE06 single point with band energies (10 atoms, 84 k-points, bands at 3 k-points): 18 s on 16 vCPUs (Intel Xeon).", "HSE06 single point, 3 runs (40 atoms, cell with vacuum): from 46 s to 78 s (both of those: 4 k-points) on 16 vCPUs (Intel Xeon), summing to 2.9 min.", "Together these used 5.3 vCPU-hours.", "These runs were for 3 cuts of its faces together."]}}